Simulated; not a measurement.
{"formula": "Rb2Pd4U6S17", "space_group": "P4/mnc", "property": "electric field gradients and quadrupole couplings", "method": {"name": "r²SCAN", "program": "dft", "known_error": "In our tests on 74 crystals, none a known magnet or with a U, 83 quadrupole couplings lay typically 10% from the measured ones, but small ones can be far off, and in four salts with nearly degenerate d orbitals Fe's Mössbauer splittings were mostly 1.6 to 3 times too large."}, "notes": ["The gradients are for atoms at rest. Vzz is the tensor's principal value of largest size. A coupling is the size of eQVzz/h, for the isotope's tabulated quadrupole moment Q (Stone, IAEA, INDC(NDS)-0833, 2021). A site's number counts its element's sites in the structure's order.", "Spin–orbit coupling is left out, which can move the gradients at and beside U. In our tests it moved some heavy elements' by next to nothing, and Bi's in Bi₂Se₃ by over half.", "The gradients are those of the magnetic state, whose order, uneven filling of the orbitals or slight distortion can give a site a gradient or an asymmetry that the structure's symmetry forbids. Where it makes a site's atoms differ, the largest is given. An NQR line leaves out the hyperfine field of that order, which would split it.", "The remaining notes are on the crystal's structure and ground state.", "A partly filled 5f shell has several states in r²SCAN, and a calculation can end in one that is up to 0.1 eV per atom above the lowest, with another gap and another ranking of the magnetic orders.", "The ground state's moments on uranium are the spins alone, without the orbital moments that spin–orbit coupling brings. The real moments on uranium, and their order, may be quite different, or they may vanish.", "r²SCAN puts the filled 5f levels of uranium too high and the empty ones too low, so the real gap may be much wider than r²SCAN's.", "r²SCAN can choose the wrong magnetic order, or give one to a crystal that really has none."], "caution": "Some of these results are doubtful; see the notes after them.", "structure": {"cell": {"a": 10.39, "c": 12.869}, "sites": [["Rb", "4e", 0, 0, 0.283], ["Pd", "8h", 0.1452, 0.4307, 0], ["U", "4d", 0, 0.5, 0.25], ["U", "8h", 0.1204, 0.7584, 0], ["S", "2a", 0, 0, 0], ["S", "16i", 0.0761, 0.7079, 0.3698], ["S", "16i", 0.09, 0.2789, 0.1306]], "relaxed_in": "r²SCAN", "starting_structure": "a calculated one from the Materials Project"}, "values": {"sites": {"Rb": {"Vzz_1e21_V_per_m2": 2.67, "asymmetry": 0.0, "Vzz_axis": "along c (towards a neighbouring S)", "isotope": "87Rb", "quadrupole_coupling_size_MHz": 8.63, "highest_NQR_line_MHz": 4.32}, "Pd": {"Vzz_1e21_V_per_m2": null}, "U1": {"Vzz_1e21_V_per_m2": null}, "U2": {"Vzz_1e21_V_per_m2": null}, "S1": {"Vzz_1e21_V_per_m2": -0.134, "asymmetry": 0.0, "isotope": "33S", "quadrupole_coupling_size_MHz": 0.224, "highest_NQR_line_MHz": 0.112}, "S2": {"Vzz_1e21_V_per_m2": 11.0, "asymmetry": 0.18, "isotope": "33S", "quadrupole_coupling_size_MHz": 18.4, "highest_NQR_line_MHz": 9.24}, "S3": {"Vzz_1e21_V_per_m2": 8.78, "asymmetry": 0.25, "isotope": "33S", "quadrupole_coupling_size_MHz": 14.7, "highest_NQR_line_MHz": 7.45}}}, "ground_state": {"method": "r²SCAN", "program": "dft", "energy_above_hull_meV_per_atom": 0, "magnetic_order": "ferromagnetic"}, "notes_on_the_results": {"notes": ["In 10²¹ V/m², Vzz comes out as −2.1 (asymmetry 0.01) at Pd. That isn't given as a value, since it's what is left of large parts that cancel, on which our codes have disagreed.", "In 10²¹ V/m², Vzz comes out as −13.2 (asymmetry 0.68) at U1 and −11.1 (asymmetry 0.84) at U2. That isn't given as a value, since the f shell may be partly filled, and this calculation can't be relied on for which of its orbitals are filled.", "Where the asymmetry is near 1, Vzz's sign and axis say little.", "The remaining notes are on the crystal's structure and ground state.", "The ground state's band edges weren't searched for again with spin–orbit coupling, so its gap with that may be too wide."]}, "run_times": {"this_property": ["r²SCAN single point with electric field gradients (58 atoms, 36 k-points, spin-polarised): 6.7 min on 16 vCPUs (AMD EPYC)."]}}